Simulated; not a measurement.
{"formula": "Mg5In6Al", "space_group": "Immm", "property": "orbital make-up of the electronic states", "method": {"name": "r²SCAN, with Löwdin's projections of the states", "program": "our DFT code", "known_error": "In our tests on 61 crystals, our DFT code and VASP agreed within 0.05 eV on a centre and 1 point on a share nine times in ten, but another choice of orbitals often changes a share by 10 to 60% of itself, and typically moves a centre by 0.1 eV, or by 0.3 for an early metal's d and 0.7 for a metal's p."}, "notes": ["Our DFT code projects the states on free atoms' orbitals, made orthogonal by Löwdin's method, and our own script averages over energy, so counts and shares are approximate.", "A shell's centre is the mean energy of the middle 80% of its filled states, over all its element's atoms, and its marks are the means around their 10% and 90% points. Its count includes its share of the bonds, so a formally empty shell has one too.", "Energies are from the Fermi level, and states are counted down to −17 eV. A shell may have gaps between its marks, so its centre is a mean and needn't be a level. Weight in a distant band can pull a mark far out, and the centre too.", "Densities of states are of both spins, and are converged to about 5%, except beside narrow peaks and in dips. Those at the Fermi level are averaged over about 0.1 eV, so beside a steep edge they take in its tail.", "The rest of the states lies in shells that aren't named, such as most elements' outer s, or in no orbital, as between the atoms. Most metals' empty p shells aren't projected on, so their neighbours' counts and shares take in part of that weight.", "These states are calculated without spin–orbit coupling, which would split In 5p."], "values": {"filled_shells": {"In 5s": {"electrons_per_atom": 1.4, "centre_eV": -5.36, "lower_mark_eV": -8.6, "upper_mark_eV": -1.3}, "In 5p": {"electrons_per_atom": 2.6, "centre_eV": -3.19, "lower_mark_eV": -7.1, "upper_mark_eV": -0.6}, "Al 3p": {"electrons_per_atom": 2.1, "centre_eV": -3.74, "lower_mark_eV": -7.8, "upper_mark_eV": -0.7}}, "states_at_the_fermi_level_per_eV_per_atom": 0.36, "mean_states_per_eV_per_atom_in_ranges_from_the_fermi_level": {"−1.5 to 0 eV": 0.37, "−0.3 to 0 eV": 0.38, "0 to 0.3 eV": 0.37, "0 to 1.5 eV": 0.4}, "shares_at_the_fermi_level_percent": {"In 5p": 52, "In 5s": 14, "Al 3p": 7, "the rest": 28}, "states_at_the_fermi_level_per_eV_per_atom_of_its_element": {"In 5s": 0.1, "In 5p": 0.37, "Al 3p": 0.28}}, "structure": {"cell": {"a": 4.527, "b": 8.746, "c": 13.6}, "sites": [["Mg", "2a", 0, 0, 0], ["Mg", "4i", 0, 0, 0.3398], ["Mg", "4j", 0.5, 0, 0.1691], ["In", "4h", 0, 0.2505, 0.5], ["In", "8l", 0, 0.2504, 0.1665], ["Al", "2d", 0.5, 0, 0.5]], "relaxed_in": "r²SCAN", "starting_structure": "a calculated one from the Alexandria database"}, "ground_state": {"method": "r²SCAN", "program": "our DFT code", "energy_above_hull_meV_per_atom": 36, "magnetic_order": "none"}, "notes_on_the_results": {"notes": ["Within 1.5 eV of the Fermi level the density of states, per eV and atom and averaged over about 0.1 eV, is highest (0.43) at the upper end of that range. Within 1.5 eV of the Fermi level it is lowest (0.35) at −0.80 eV."]}, "run_times": {"this_property": ["Our DFT code, r²SCAN single point with density of states (12 atoms, 9×9×9 k-mesh, 16×16×16 k-mesh for the density of states): 81 s on 16 vCPUs (AMD EPYC)."]}}